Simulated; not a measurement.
{"material": "amorphous Sc₂Ti₂O₇ on 4H-SiC", "family": "amorphous insulators on GaN and silicon carbide", "design": {"channel": "4H-SiC", "host": "Ti", "guest": "Sc", "share": 0.5, "nitrogen": 0}, "what": "one cell of amorphous Sc₂Ti₂O₇", "formula": "Sc20Ti20O70", "method": "Quenched from the melt with the learned potential PET-MAD, which also gave the vibrations, and relaxed with its cell in r²SCAN (our DFT code). The gap with vibrations is from one snapshot, so its difference from the gap at rest is noisy. A gap is at Γ. It passes over one filled level for every 20 anions, and up to as many empty ones that are spread over fewer than ten atoms. The optical permittivity is from r²SCAN in VASP.", "check_against_measurements": {"summary": "Barriers for holes were compared with 18 photoemission values from three groups, mostly of simple oxides on GaN. A change of insulator within one group's values was 0.63 eV off, against 1.03 eV for predicting no change, but among the metal oxides alone it was hardly better than predicting no change. Barriers for electrons failed the same check (1.6 eV off, no better than no change), and oxynitrides, the interface's own dipole and the other properties are unchecked.", "properties": {"barrier for holes": {"bar": "missed, with an error in a change of 0.63 eV, where 0.5 was allowed and predicting no change gives 1.03", "least_change_taken_as_resolved": "0.65 eV"}}, "failed": {"barrier for electrons": "an error in a change of 1.63 eV, against a bar of 0.50 and 1.60 for predicting no change"}}, "known_limit": "Against 12 measured cases on GaN and SiC, ten of this method's conduction edges were within about 0.8 eV, as often high as low. MgO's was about 3 eV too low, and that of an oxide of Al and Ti 1.5 eV too high. So a change in the barrier for electrons between insulators was no better than predicting none.", "caveats": ["By our own rule, a cell is partly crystallised if its cations' strongest Bragg peak is over half a perfect crystal's. Glassy ones have 0.15 to 0.4 of it, and some lie between.", "The hybrid's gaps of these glasses can miss those of real films by about 2 eV either way. Silica's is 9.9 eV against a measured 8.9 (Afanas'ev and Stesmans, 2000), and MgO's barriers on GaN are 2.3 eV for holes and 0.1 for electrons, against a measured 1.2 and 2.8 (Supardan and colleagues, 2019)."], "quench_ps": 13.8, "partly_crystallised": false, "density_g_cm3": 3.246, "optical_permittivity_zz": 4.107, "gap_ev": {"r2scan": 3.568, "hse06": 4.713, "dielectric_dependent_pbe0": 5.418, "dielectric_dependent_pbe0_with_vibrations": 5.283}, "cations": {"Sc": {"anions_around": 5.85, "median_bond_angstrom": 2.119}, "Ti": {"anions_around": 5.2, "median_bond_angstrom": 1.885}}, "largest_force_left_ev_angstrom": 0.039, "structure_from_learned_potential": {"lattice_angstrom": [[11.536, 0.0, 0.0], [0.0, 11.536, 0.0], [0.0, 0.0, 11.536]], "sites_fractional": [["Sc", 0.7227, 0.6365, 0.6872], ["O", 0.6433, 0.3173, 0.1479], ["O", 0.2278, 0.1421, 0.2999], ["Sc", 0.2831, 0.3176, 0.2761], ["O", 0.1841, 0.7021, 0.4461], ["O", 0.4454, 0.1034, 0.1788], ["O", 0.661, 0.5304, 0.3073], ["Ti", 0.9621, 0.3792, 0.428], ["O", 0.8378, 0.4052, 0.3286], ["O", 0.9672, 0.8519, 0.4704], ["O", 0.5066, 0.3764, 0.9353], ["O", 0.0831, 0.921, 0.9711], ["O", 0.4705, 0.1022, 0.3926], ["O", 0.4922, 0.9073, 0.7538], ["Ti", 0.1692, 0.5579, 0.3383], ["Sc", 0.0984, 0.0088, 0.1208], ["Ti", 0.3404, 0.0317, 0.2927], ["O", 0.7495, 0.6167, 0.0932], ["Sc", 0.9549, 0.6372, 0.8302], ["Ti", 0.7071, 0.4274, 0.4404], ["O", 0.28, 0.9435, 0.1574], ["Sc", 0.1753, 0.6704, 0.6367], ["Sc", 0.54, 0.3292, 0.7692], ["O", 0.8521, 0.3602, 0.5414], ["Ti", 0.4755, 0.5402, 0.6132], ["O", 0.1428, 0.8588, 0.6469], ["O", 0.1646, 0.5031, 0.6908], ["O", 0.2131, 0.1078, 0.0336], ["O", 0.3104, 0.0824, 0.5897], ["Ti", 0.129, 0.8841, 0.818], ["Ti", 0.8397, 0.3662, 0.708], ["O", 0.407, 0.1452, 0.9332], ["O", 0.3613, 0.8328, 0.5538], ["O", 0.0971, 0.0524, 0.5245], ["Sc", 0.5809, 0.2041, 0.285], ["Sc", 0.4498, 0.2152, 0.5316], ["O", 0.4585, 0.3412, 0.2721], ["Ti", 0.2154, 0.7681, 0.1405], ["O", 0.0902, 0.4778, 0.4557], ["O", 0.2452, 0.9233, 0.3915], ["O", 0.9195, 0.9987, 0.112], ["Ti", 0.2208, 0.9575, 0.5465], ["Sc", 0.4711, 0.5204, 0.308], ["O", 0.703, 0.3079, 0.7449], ["O", 0.3525, 0.658, 0.8234], ["Sc", 0.9319, 0.6537, 0.1329], ["Sc", 0.7812, 0.924, 0.198], ["Ti", 0.3823, 0.0358, 0.0493], ["Ti", 0.5811, 0.9508, 0.3675], ["O", 0.1578, 0.4377, 0.226], ["Sc", 0.0883, 0.4532, 0.0629], ["O", 0.8829, 0.7892, 0.2482], ["O", 0.5513, 0.7003, 0.9477], ["Ti", 0.7042, 0.7221, 0.9832], ["Ti", 0.339, 0.7723, 0.3976], ["Sc", 0.4188, 0.8171, 0.8872], ["O", 0.9891, 0.6821, 0.6559], ["Ti", 0.5087, 0.8488, 0.6156], ["O", 0.7477, 0.5635, 0.5225], ["O", 0.2839, 0.6866, 0.2539], ["O", 0.0699, 0.5253, 0.8977], ["O", 0.4946, 0.1781, 0.6925], ["O", 0.2918, 0.4976, 0.9653], ["O", 0.7393, 0.8694, 0.0374], ["O", 0.9605, 0.903, 0.7797], ["O", 0.1246, 0.6453, 0.0804], ["O", 0.2744, 0.9463, 0.8263], ["O", 0.487, 0.5148, 0.1204], ["O", 0.5468, 0.4971, 0.4771], ["O", 0.1174, 0.3124, 0.9705], ["O", 0.928, 0.735, 0.9818], ["O", 0.5681, 0.6974, 0.6023], ["Ti", 0.1524, 0.1948, 0.4892], ["O", 0.1312, 0.292, 0.6063], ["O", 0.4217, 0.3835, 0.6292], ["Ti", 0.0138, 0.7842, 0.3386], ["Ti", 0.2193, 0.6257, 0.9244], ["O", 0.8433, 0.5179, 0.7531], ["O", 0.7861, 0.7892, 0.6196], ["O", 0.0341, 0.25, 0.3903], ["O", 0.4405, 0.8901, 0.321], ["O", 0.625, 0.2871, 0.4384], ["O", 0.1286, 0.7262, 0.8203], ["O", 0.2569, 0.2448, 0.8053], ["O", 0.3093, 0.485, 0.3785], ["O", 0.4716, 0.6843, 0.3836], ["O", 0.6722, 0.8263, 0.3293], ["O", 0.5935, 0.9427, 0.5245], ["Sc", 0.2526, 0.4258, 0.558], ["Sc", 0.3613, 0.0985, 0.7681], ["O", 0.2961, 0.2771, 0.4579], ["O", 0.4732, 0.9243, 0.0071], ["O", 0.7669, 0.7074, 0.8407], ["O", 0.9253, 0.4788, 0.1138], ["Sc", 0.1151, 0.362, 0.7877], ["O", 0.9574, 0.2999, 0.775], ["Sc", 0.4621, 0.5508, 0.9177], ["Sc", 0.7575, 0.4553, 0.1726], ["Ti", 0.9337, 0.8252, 0.6261], ["Sc", 0.6456, 0.677, 0.4258], ["O", 0.6758, 0.0492, 0.2768], ["O", 0.0249, 0.6314, 0.2921], ["O", 0.2937, 0.7582, 0.0046], ["O", 0.334, 0.5935, 0.5851], ["Sc", 0.9066, 0.9021, 0.9579], ["O", 0.0949, 0.8545, 0.2174], ["O", 0.3328, 0.3088, 0.0993], ["Ti", 0.2599, 0.2419, 0.9692], ["Ti", 0.4907, 0.3633, 0.0962], ["O", 0.5586, 0.5214, 0.7539]]}, "structure_after_r2scan": {"lattice_angstrom": [[11.313, -0.367, 0.194], [-0.367, 11.511, -0.219], [0.194, -0.219, 11.712]], "sites_fractional": [["Sc", 0.7352, 0.6408, 0.677], ["O", 0.6348, 0.3113, 0.1379], ["O", 0.215, 0.1236, 0.2697], ["Sc", 0.2664, 0.3105, 0.2749], ["O", 0.1913, 0.6945, 0.4498], ["O", 0.4481, 0.1115, 0.17], ["O", 0.664, 0.5274, 0.3021], ["Ti", 0.9515, 0.372, 0.4212], ["O", 0.83, 0.394, 0.322], ["O", 0.9768, 0.842, 0.4796], ["O", 0.4989, 0.3946, 0.936], ["O", 0.0977, 0.9022, 0.987], ["O", 0.4606, 0.1029, 0.3846], ["O", 0.5059, 0.8946, 0.75], ["Ti", 0.1623, 0.5576, 0.3388], ["Sc", 0.1127, 0.0118, 0.1414], ["Ti", 0.3405, 0.0283, 0.2852], ["O", 0.7471, 0.6074, 0.0905], ["Sc", 0.954, 0.6302, 0.8306], ["Ti", 0.7038, 0.4324, 0.4353], ["O", 0.2874, 0.94, 0.1468], ["Sc", 0.1707, 0.6699, 0.6333], ["Sc", 0.536, 0.3509, 0.7667], ["O", 0.8381, 0.361, 0.5353], ["Ti", 0.4777, 0.5466, 0.6083], ["O", 0.1563, 0.8576, 0.6553], ["O", 0.1527, 0.5039, 0.6878], ["O", 0.2114, 0.1014, 0.0239], ["O", 0.3182, 0.0793, 0.597], ["Ti", 0.1426, 0.8826, 0.833], ["Ti", 0.8342, 0.3611, 0.7036], ["O", 0.4139, 0.1626, 0.9334], ["O", 0.3714, 0.8359, 0.543], ["O", 0.0952, 0.0435, 0.5376], ["Sc", 0.5751, 0.2047, 0.2768], ["Sc", 0.4443, 0.2207, 0.5291], ["O", 0.4486, 0.3351, 0.2683], ["Ti", 0.2171, 0.7696, 0.1389], ["O", 0.0786, 0.4758, 0.4571], ["O", 0.2502, 0.9255, 0.392], ["O", 0.9335, 0.9983, 0.1268], ["Ti", 0.2254, 0.9557, 0.5479], ["Sc", 0.4686, 0.5125, 0.3085], ["O", 0.6967, 0.3089, 0.7606], ["O", 0.3619, 0.6406, 0.8338], ["Sc", 0.933, 0.6534, 0.1304], ["Sc", 0.7853, 0.925, 0.2049], ["Ti", 0.3875, 0.0434, 0.0372], ["Ti", 0.5807, 0.9594, 0.3683], ["O", 0.1439, 0.4305, 0.2295], ["Sc", 0.0926, 0.4525, 0.063], ["O", 0.8762, 0.7829, 0.2535], ["O", 0.5579, 0.7039, 0.9595], ["Ti", 0.7183, 0.7154, 0.9857], ["Ti", 0.3448, 0.7725, 0.3904], ["Sc", 0.4396, 0.8126, 0.8888], ["O", 0.9814, 0.6901, 0.6637], ["Ti", 0.5202, 0.8538, 0.607], ["O", 0.7576, 0.5745, 0.5071], ["O", 0.2756, 0.6869, 0.2503], ["O", 0.0671, 0.5194, 0.8981], ["O", 0.4943, 0.1965, 0.6859], ["O", 0.2734, 0.5004, 0.9877], ["O", 0.7488, 0.8662, 0.0461], ["O", 0.981, 0.912, 0.7972], ["O", 0.116, 0.6504, 0.0771], ["O", 0.2919, 0.9508, 0.8388], ["O", 0.4822, 0.5076, 0.1289], ["O", 0.5454, 0.5033, 0.4698], ["O", 0.1081, 0.3066, 0.9695], ["O", 0.9208, 0.7319, 0.9829], ["O", 0.5799, 0.7056, 0.5862], ["Ti", 0.1338, 0.1913, 0.4994], ["O", 0.1259, 0.2902, 0.6161], ["O", 0.411, 0.389, 0.6205], ["Ti", 0.0064, 0.78, 0.3406], ["Ti", 0.2182, 0.6245, 0.92], ["O", 0.8463, 0.5146, 0.7392], ["O", 0.7932, 0.8119, 0.6403], ["O", 0.0234, 0.2389, 0.3986], ["O", 0.4437, 0.8899, 0.3049], ["O", 0.6093, 0.2915, 0.436], ["O", 0.1356, 0.7217, 0.82], ["O", 0.2563, 0.2436, 0.8063], ["O", 0.3003, 0.4792, 0.3766], ["O", 0.4729, 0.6833, 0.3735], ["O", 0.6735, 0.8368, 0.3374], ["O", 0.5939, 0.9674, 0.5233], ["Sc", 0.2464, 0.4283, 0.5549], ["Sc", 0.3659, 0.1084, 0.7696], ["O", 0.28, 0.2655, 0.451], ["O", 0.4867, 0.9419, 0.9939], ["O", 0.7709, 0.6945, 0.8392], ["O", 0.9243, 0.4781, 0.1123], ["Sc", 0.1089, 0.3609, 0.7906], ["O", 0.9471, 0.2977, 0.773], ["Sc", 0.4487, 0.5574, 0.9613], ["Sc", 0.7563, 0.4495, 0.1674], ["Ti", 0.9459, 0.8378, 0.6385], ["Sc", 0.6518, 0.6785, 0.4152], ["O", 0.6761, 0.0556, 0.2746], ["O", 0.0202, 0.6271, 0.2945], ["O", 0.306, 0.7521, 0.0057], ["O", 0.3338, 0.5981, 0.5893], ["Sc", 0.9201, 0.905, 0.97], ["O", 0.0978, 0.8518, 0.2255], ["O", 0.3193, 0.308, 0.1008], ["Ti", 0.2505, 0.2401, 0.9667], ["Ti", 0.4833, 0.3529, 0.0932], ["O", 0.5807, 0.5258, 0.7254]]}, "run_times": ["r²SCAN and HSE06 on the channel's crystal in our DFT code (8 atoms): 8 s on 16 vCPUs (Intel Xeon).", "melt, quench and vibrations of the glass with PET-MAD, 6 runs (110 atoms): 2,311 to 3,301 s each on 4 vCPUs (AMD EPYC).", "r²SCAN relaxation of the glass in our DFT code, 6 runs (110 atoms): 186 to 826 s each on 16 vCPUs (AMD EPYC, Intel Xeon).", "levels of the glass in our DFT code, once with HSE06 and twice with dielectric-dependent PBE0, 6 runs (110 atoms): 238 to 871 s each on 16 vCPUs (AMD EPYC, Intel Xeon).", "melt and quench of the insulator on the channel with PET-MAD, 10 runs (279 atoms): 849 to 1,661 s each on 16 vCPUs (AMD EPYC, Intel Xeon).", "r²SCAN relaxation of the stack in our DFT code, 10 runs (375 atoms): 186 to 400 s each on 16 vCPUs (AMD EPYC, Intel Xeon)."]}